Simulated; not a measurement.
{"title": "Electromigration barriers: the Ir adatom on Ir(210)", "crystal": {"formula": "Ir", "structure": "fcc", "space group": "Fm-3m (225)", "r²SCAN conventional cell's edges in Å, and its angles": [3.845, 3.845, 3.845, 90.0, 90.0, 90.0]}, "face": "An ideal cut, bare and relaxed, with no search for a reconstruction.", "method": "Plane-wave PAW DFT, in a periodic slab of 88 atoms, 8.4 Å thick, with its lowest layers held, about 15 Å of vacuum and a dipole correction, at the perfect crystal's lattice at 0 K, with no spin–orbit coupling or zero-point energy. The learned potential PET-MAD proposed the starting structures, and gives none of the values. Structures and vibrations are r²SCAN's, without spin, with 0.25 eV of Gaussian smearing and k-points about 0.20 Å⁻¹ apart. Energies are single points on an interpolated mesh that is twice as fine, extrapolated from 0.15 eV of smearing to none, each with a search for lower electronic and magnetic states at 0.41 Å⁻¹. PBEsol and RPBE take those structures, scaled to their own volumes of the crystal. The smooth cutoff's middle is 570 eV in r²SCAN and 360 eV in the others. The vibrations of the saddle of hop 2 were run separately, in 26 minutes on an H100, and aren't among its listed runs.", "lab_check": "This method missed its lab check. The main method differed from 11 measured barriers of a metal's own adatom, on faces of Al, Cu, Ir, Rh and W, by 22% on average (9 too high), and gave no value for 1 more. Our limit for passing is 20%. Vacancies, formation energies and compounds' faces are unchecked.", "our_tests": "In r²SCAN, on pure metals, larger slabs moved 47 defects' easiest barriers on average by 5% of their mean size (0.29 eV at most, and 8 by over 10%), their formation energies by 10% (0.22 eV, and 22), and 39 activation energies by 4% (0.28 eV, and 7). Denser k-points moved barriers and activation energies by under 1% on average, and δD's prefactor by up to twofold. Compounds' faces weren't tested so. A search can miss a lower form or route. ", "about": "As this defect travels it carries 1 Ir atom with it. A migration barrier is the highest saddle of the lowest route found on which the defect advances without end, over the lowest form that has the same atoms, which needn't lie on that route. How much it carries depends on its number too, so the activation energy adds its formation energy, with atoms taken from or given to the bulk. δD is its number per area in equilibrium, with its vibrations' entropy, times its diffusion coefficient and an atom's volume, on a terrace with no steps or thermal expansion. Neither δD nor the activation energy is given where it forms for under 0.15 eV in this slab, since a face with so cheap a defect wouldn't stay as it was cut. Rates are from classical harmonic transition-state theory, with the forms in equilibrium with each other, and are poor for barriers under about 0.15 eV. All methods use r²SCAN's vibrations of all the free atoms, in which any mode under 0.7 THz counts as that, but for a saddle's unstable one. Diffusion is that of a walk on the listed hops. A hop with no prefactor of its own takes that of r²SCAN's limiting one, and a form with no vibrations of its own takes the entropy of r²SCAN's lowest. The walk's count of parallel paths can be threefold off. The temperatures stand for a working chip, an accelerated test and the hottest step in making its wiring, at zero pressure. The current's force isn't calculated here. Lengths are in Å, volumes in Å³, charges in e and moments in μB. Bader charges are rough, and are left out where the program found their basins unstable.", "search": {"about": "The potential tried the extra atom's hops, alone and in exchange with a neighbour. The defect could have at most two further misplaced atoms or empty sites, within about 5 Å, and no deeper than 1.6 Å. That width left out its displaced neighbours. A second search, from another seed, went on from the first. It sought no saddle over 7 eV. r²SCAN screened the likely hops by single points, and refined the lowest routes by climbing-image elastic bands.", "on the potential": {"forms": 6, "elastic bands": 181}, "in r²SCAN": {"single points": 17, "relaxations": 3, "elastic bands": 5}}, "formation energy of its lowest form, eV": {"r²SCAN": -0.2, "PBEsol": -0.2, "RPBE": -0.21, "spread": "0.01 eV, or 4% of their mean size"}, "supercell": [[7.69, -8.5976, 0.0], [7.69, 8.5976, 0.0], [0.0, 0.0, 24.0]], "top layers of the clean face, in r²SCAN": {"Ir": {"mean Bader charge": -0.03}}, "forms, with energies over each method's lowest": [{"form": 1, "energy, eV": {"r²SCAN": 0.0, "PBEsol": 0.0, "RPBE": 0.0}, "in r²SCAN": {"parts": [{"part": "Ir adatom", "height over the top": 0.78, "straight beneath": "Ir, 8.3 down", "neighbours": {"Ir": "1 at 2.55, 2 at 2.59, 1 at 2.63, 2 at 2.65"}, "Bader charge": -0.12}], "structure": {"elements, in order": "Ir89", "positions": [[0.0, 0.0, 6.5], [3.845, 2.5793, 7.3598], [1.9225, 0.8598, 8.2195], [9.6124, -5.1585, 9.0793], [3.845, 0.0, 6.5], [7.69, 2.5793, 7.3598], [5.7675, 0.8598, 8.2195], [5.7675, 3.4391, 9.0793], [5.7675, 4.2988, 6.5], [1.9225, -1.7195, 7.3598], [7.69, 5.1586, 8.2195], [7.69, 7.7379, 9.0793], [5.7675, -4.2988, 6.5], [9.6125, -1.7195, 7.3598], [7.69, -3.439, 8.2195], [7.69, -0.8597, 9.0793], [7.69, 0.0, 6.5], [11.5349, 2.5793, 7.3598], [9.6125, 0.8598, 8.2195], [9.6125, 3.4391, 9.0793], [9.6125, 4.2988, 6.5], [5.7675, -1.7195, 7.3598], [3.845, -3.439, 8.2195], [3.845, -0.8597, 9.0793], [9.6125, -4.2988, 6.5], [13.4574, -1.7195, 7.3598], [11.5349, -3.439, 8.2195], [11.5349, -0.8597, 9.0793], [11.5349, 0.0, 6.5], [7.69, -6.0183, 7.3598], [13.4574, 0.8598, 8.2195], [5.7675, -5.1585, 9.0793], [3.845, 1.7088, 9.9167], [1.9249, 0.0103, 10.7871], [9.6074, -5.9888, 11.6164], [3.845, 0.8938, 12.4636], [3.845, 3.4738, 13.2944], [1.8649, 1.72, 14.249], [7.6958, -8.6093, 14.8994], [7.6905, 1.7015, 9.9206], [5.765, 0.0102, 10.7872], [5.7726, 2.6088, 11.6164], [7.6909, 0.8998, 12.4843], [7.6917, 3.4382, 13.4076], [5.8252, 1.72, 14.249], [3.8449, 0.0499, 14.9364], [9.6111, 6.0038, 9.9228], [7.6959, 4.3065, 10.7856], [7.6835, 6.907, 11.6194], [9.6084, 5.2003, 12.4979], [1.9434, -0.8601, 13.3911], [7.6745, 6.0105, 14.1804], [5.7236, 4.278, 14.9202], [9.6136, -2.5919, 9.9064], [7.684, -4.2912, 10.7856], [7.6965, -1.6907, 11.6193], [9.6073, -3.3881, 12.47], [9.6002, -0.8653, 13.4052], [7.7054, -2.5869, 14.1804], [5.7575, -4.3001, 14.91], [11.535, 1.7063, 9.9186], [9.6188, 0.0036, 10.7794], [9.6113, 2.6121, 11.608], [11.535, 0.8974, 12.4808], [11.5351, 3.421, 13.394], [9.615, 1.7254, 14.1647], [7.6844, -0.0115, 14.8992], [5.7688, -2.5939, 9.9227], [3.845, -4.2898, 10.7931], [3.845, -1.6863, 11.6145], [5.7716, -3.3973, 12.4978], [5.7465, -0.8602, 13.3914], [3.845, -2.5703, 14.1729], [9.6224, 4.2977, 14.9101], [5.7663, 6.0058, 9.9063], [11.5349, -4.2857, 10.7838], [11.5349, -1.6849, 11.6196], [5.7726, 5.2098, 12.4698], [13.4696, -0.8655, 13.4059], [11.5348, -2.5473, 14.1757], [9.6564, -4.3194, 14.9203], [7.6894, -6.8961, 9.9207], [13.4511, 0.0036, 10.7795], [5.7686, -5.9855, 11.608], [7.689, -7.6978, 12.4844], [7.6882, -5.1594, 13.4077], [13.4549, 1.7252, 14.1647], [11.5346, 0.0011, 14.8972], [3.8451, 2.5734, 15.6817]]}}}, {"form": 2, "energy, eV": {"r²SCAN": 1.1, "PBEsol": 1.4, "RPBE": 1.06}, "in r²SCAN": {"parts": [{"part": "Ir vacancy", "site's depth under the top": 0.7}, {"part": "Ir adatom", "height over the top": 0.72, "straight beneath": "Ir, 8.3 down", "neighbours": {"Ir": "2 at 2.51, 1 at 2.55, 1 at 2.64, 1 at 2.73"}}, {"part": "Ir adatom", "height over the top": 0.72, "straight beneath": "Ir, 8.3 down", "neighbours": {"Ir": "2 at 2.51, 1 at 2.55, 1 at 2.64, 1 at 2.73"}}], "the parts' distances from each other": [2.43, 2.43, 3.54]}}, {"form": 3, "energy, eV": {"r²SCAN": 1.63, "PBEsol": 1.93, "RPBE": 1.6}, "in r²SCAN": {"parts": [{"part": "Ir adatom", "height over the top": 0.44, "straight beneath": "no atom", "neighbours": {"Ir": "1 at 2.41, 1 at 2.46, 1 at 2.49, 1 at 2.55"}}], "other atoms far off any site, with that distance": [["Ir", 1.3], ["Ir", 1.28]]}}], "hops, with energies likewise": [{"hop": 1, "from form": 1, "to form": 2, "moves": ["Ir goes 2.34 Å, from Ir's site to off the sites"], "saddle, eV": {"r²SCAN": 1.31, "PBEsol": 1.64, "RPBE": 1.31}, "r²SCAN Vineyard prefactor from form 1, THz": 19.0}, {"hop": 2, "from form": 3, "to form": 1, "moves": ["Ir goes 1.44 Å, from off the sites to Ir's site", "Ir goes 1.28 Å, from off the sites to Ir's site", "Ir goes 1.17 Å"], "saddle, eV": {"r²SCAN": 1.64, "PBEsol": 1.93, "RPBE": 1.61}, "r²SCAN Vineyard prefactor from form 1, THz": 83.0}, {"hop": 3, "from form": 1, "to form": 3, "moves": ["Ir goes 1.54 Å, from Ir's site to off the sites", "Ir goes 1.5 Å", "Ir goes 1.35 Å, from Ir's site to off the sites"], "saddle, eV": {"r²SCAN": 1.67, "PBEsol": 1.9, "RPBE": 1.6}, "r²SCAN Vineyard prefactor from form 1, THz": 18.0}, {"hop": 4, "from form": 1, "to form": 1, "moves": ["Ir goes 2.72 Å, from Ir's site to off the sites", "Ir goes 2.7 Å, from off the sites to Ir's site"], "saddle, eV": {"r²SCAN": 1.72, "PBEsol": 1.95, "RPBE": 1.62}, "r²SCAN Vineyard prefactor from form 1, THz": 14.0}], "directions": {"along [001]": {"the hops in one period of r²SCAN's route, each in some orientation and sense": [1, 1], "limiting hop": {"r²SCAN": 1, "PBEsol": 1, "RPBE": 1}, "migration barrier, eV": {"r²SCAN": 1.31, "PBEsol": 1.64, "RPBE": 1.31, "spread": "0.33 eV, or 23% of their mean size"}, "rates": {"r²SCAN unstable mode, i THz": 1.0, "r²SCAN Vineyard prefactor from form 1, in the fixed cell, THz": 19.0, "log10 of the passages over one such saddle each way, per second, over the number of defects in the lowest form": {"100 °C": {"r²SCAN": -4.5, "PBEsol": -8.8, "RPBE": -4.4, "spread": 4.4}, "300 °C": {"r²SCAN": 1.7, "PBEsol": -1.1, "RPBE": 1.8, "spread": 2.9}, "400 °C": {"r²SCAN": 3.4, "PBEsol": 1.0, "RPBE": 3.5, "spread": 2.5}}}, "log10 of the defect's own diffusion coefficient at 300 °C, in cm²/s": {"r²SCAN": -13.4, "PBEsol": -16.2, "RPBE": -13.3}, "limiting saddle, in r²SCAN": {"moving atoms": [{"element": "Ir", "off the straight line": 0.35, "neighbours": {"Ir": "1 at 2.42, 1 at 2.51, 1 at 2.56, 1 at 2.71, 1 at 3.06"}, "Bader charge": -0.08}], "structure": {"elements, in order": "Ir89", "positions": [[0.0, 0.0, 6.5], [3.845, 2.5793, 7.3598], [1.9225, 0.8598, 8.2195], [9.6125, -5.1585, 9.0793], [3.845, 0.0, 6.5], [7.69, 2.5793, 7.3598], [5.7675, 0.8598, 8.2195], [5.7675, 3.4391, 9.0793], [5.7675, 4.2988, 6.5], [1.9225, -1.7195, 7.3598], [7.69, 5.1586, 8.2195], [7.69, 7.7379, 9.0793], [5.7675, -4.2988, 6.5], [9.6125, -1.7195, 7.3598], [7.69, -3.439, 8.2195], [7.69, -0.8597, 9.0793], [7.69, 0.0, 6.5], [11.5349, 2.5793, 7.3598], [9.6125, 0.8598, 8.2195], [9.6125, 3.4391, 9.0793], [9.6125, 4.2988, 6.5], [5.7675, -1.7195, 7.3598], [3.845, -3.439, 8.2195], [3.845, -0.8597, 9.0793], [9.6125, -4.2988, 6.5], [13.4574, -1.7195, 7.3598], [11.5349, -3.439, 8.2195], [11.5349, -0.8597, 9.0793], [11.5349, 0.0, 6.5], [7.69, -6.0183, 7.3598], [13.4574, 0.8598, 8.2195], [5.7675, -5.1585, 9.0793], [3.8501, 1.707, 9.915], [1.9207, 0.0043, 10.7777], [9.6164, -5.9916, 11.6092], [3.8616, 0.8875, 12.4542], [3.8766, 3.4592, 13.3007], [1.9793, 1.7251, 14.2335], [7.7079, -8.6007, 14.8887], [7.6863, 1.7053, 9.9122], [5.7656, 0.0139, 10.7908], [5.7678, 2.5972, 11.6327], [7.6815, 0.8951, 12.456], [7.6505, 3.4103, 13.3885], [6.9047, 2.2774, 15.5564], [3.9554, 0.0566, 14.8687], [9.6051, 5.9982, 9.9192], [7.6938, 4.3043, 10.7868], [7.6899, 6.9098, 11.6235], [9.5857, 5.191, 12.5153], [1.9832, -0.8468, 13.4292], [7.6872, 6.0642, 14.1981], [5.7514, 4.4041, 14.8851], [9.618, -2.597, 9.9175], [7.6943, -4.2975, 10.7924], [7.7097, -1.7029, 11.6182], [9.6273, -3.3946, 12.5097], [9.5487, -0.8487, 13.4602], [7.6827, -2.6066, 14.1652], [5.7611, -4.3086, 14.9086], [11.5351, 1.7057, 9.9209], [9.6153, 0.0002, 10.7795], [9.6074, 2.6115, 11.6027], [11.5207, 0.897, 12.4846], [11.5099, 3.4039, 13.4163], [9.5765, 1.7278, 14.1746], [7.5433, 0.0537, 14.8514], [5.7691, -2.5966, 9.9246], [3.8386, -4.2942, 10.7914], [3.8259, -1.7041, 11.6108], [5.7695, -3.42, 12.4905], [5.7518, -0.8988, 13.3439], [3.8485, -2.6003, 14.1633], [9.5794, 4.3001, 14.9352], [5.7654, 6.0109, 9.8941], [11.5341, -4.2848, 10.7737], [11.5371, -1.686, 11.6224], [5.7742, 5.2001, 12.4456], [13.4634, -0.8531, 13.3894], [11.5232, -2.5253, 14.2057], [9.7032, -4.3402, 14.9335], [7.6884, -6.8924, 9.9205], [13.4555, 0.0036, 10.7859], [5.7687, -5.9796, 11.6167], [7.6961, -7.6991, 12.4804], [7.721, -5.1936, 13.4328], [13.4599, 1.7259, 14.1679], [11.5353, -0.0063, 14.8929], [4.205, 2.4595, 15.5705]]}}}, "across [001]": {"the hops in one period of r²SCAN's route, each in some orientation and sense": [3, 2], "limiting hop": {"r²SCAN": 3, "PBEsol": 2, "RPBE": 2}, "migration barrier, eV": {"r²SCAN": 1.67, "PBEsol": 1.93, "RPBE": 1.61, "spread": "0.32 eV, or 19% of their mean size"}, "rates": {"r²SCAN unstable mode, i THz": 0.7, "r²SCAN Vineyard prefactor from form 1, in the fixed cell, THz": 18.0, "prefactor in a method with another limiting hop or lowest form, from r²SCAN's vibrations of those, as used, THz": {"PBEsol": 83.0, "RPBE": 83.0}, "log10 of the passages over one such saddle each way, per second, over the number of defects in the lowest form": {"100 °C": {"r²SCAN": -9.3, "PBEsol": -12.1, "RPBE": -7.8, "spread": 4.3}, "300 °C": {"r²SCAN": -1.4, "PBEsol": -3.0, "RPBE": -0.2, "spread": 2.8}, "400 °C": {"r²SCAN": 0.8, "PBEsol": -0.5, "RPBE": 1.9, "spread": 2.4}}}, "log10 of the defect's own diffusion coefficient at 300 °C, in cm²/s": {"r²SCAN": -15.8, "PBEsol": -17.9, "RPBE": -15.1}, "limiting saddle, in r²SCAN": {"moving atoms": [{"element": "Ir", "off the straight line": 0.12, "neighbours": {"Ir": "1 at 2.37, 1 at 2.48, 1 at 2.52, 1 at 2.55, 1 at 2.79"}, "Bader charge": -0.02}, {"element": "Ir", "off the straight line": 0.05, "neighbours": {"Ir": "1 at 2.42, 1 at 2.47, 1 at 2.55, 1 at 2.73, 1 at 3.07"}, "Bader charge": -0.1}, {"element": "Ir", "off the straight line": 0.05, "neighbours": {"Ir": "1 at 2.37, 1 at 2.42, 1 at 2.51, 2 at 2.66, 1 at 3.01"}, "Bader charge": -0.0}], "structure": {"elements, in order": "Ir89", "positions": [[0.0, 0.0, 6.5], [3.845, 2.5793, 7.3598], [1.9225, 0.8598, 8.2195], [9.6125, -5.1585, 9.0793], [3.845, 0.0, 6.5], [7.69, 2.5793, 7.3598], [5.7675, 0.8598, 8.2195], [5.7675, 3.4391, 9.0793], [5.7675, 4.2988, 6.5], [1.9225, -1.7195, 7.3598], [7.69, 5.1586, 8.2195], [7.69, 7.7379, 9.0793], [5.7675, -4.2988, 6.5], [9.6125, -1.7195, 7.3598], [7.69, -3.439, 8.2195], [7.69, -0.8597, 9.0793], [7.69, 0.0, 6.5], [11.5349, 2.5793, 7.3598], [9.6125, 0.8598, 8.2195], [9.6125, 3.4391, 9.0793], [9.6125, 4.2988, 6.5], [5.7675, -1.7195, 7.3598], [3.845, -3.439, 8.2195], [3.845, -0.8597, 9.0793], [9.6125, -4.2988, 6.5], [13.4574, -1.7195, 7.3598], [11.5349, -3.439, 8.2195], [11.5349, -0.8597, 9.0793], [11.5349, 0.0, 6.5], [7.69, -6.0183, 7.3598], [13.4574, 0.8598, 8.2195], [5.7675, -5.1585, 9.0793], [3.8501, 1.7023, 9.913], [1.927, 0.0097, 10.762], [9.6062, -5.9857, 11.5917], [3.8494, 0.8831, 12.4809], [3.7948, 3.459, 13.2265], [1.9378, 1.7476, 14.1672], [7.7598, -8.5099, 14.9455], [7.6891, 1.7051, 9.9243], [5.7698, 0.0082, 10.7871], [5.7759, 2.618, 11.6294], [7.6887, 0.9148, 12.4993], [7.6715, 3.3934, 13.4462], [5.7736, 1.6624, 14.2011], [3.8327, 0.0112, 14.9309], [9.6085, 5.9945, 9.9441], [7.6946, 4.3186, 10.8244], [7.6942, 6.9039, 11.6266], [9.5878, 5.2026, 12.5552], [1.944, -0.794, 13.3259], [8.2861, 6.2206, 14.797], [6.2076, 5.0775, 14.8758], [9.6101, -2.5904, 9.9137], [7.6811, -4.2993, 10.7914], [7.6918, -1.6858, 11.616], [9.5923, -3.3932, 12.4813], [9.6026, -0.8794, 13.3939], [7.6992, -2.5983, 14.1757], [5.7504, -4.3111, 14.9074], [11.5318, 1.7047, 9.9263], [9.6192, 0.0064, 10.7788], [9.6172, 2.6096, 11.6263], [11.5617, 0.8735, 12.4913], [11.5513, 3.4187, 13.3688], [9.6263, 1.7154, 14.1749], [7.6994, -0.0227, 14.9031], [5.7689, -2.595, 9.9236], [3.8429, -4.2896, 10.7915], [3.8456, -1.6887, 11.6083], [5.7683, -3.404, 12.491], [5.7642, -0.8752, 13.4218], [3.8677, -2.5744, 14.1797], [9.7293, 4.2172, 14.9766], [5.7689, 6.01, 9.8964], [11.5267, -4.2944, 10.7537], [11.5288, -1.6858, 11.6059], [5.7257, 5.2056, 12.4193], [13.5034, -0.9108, 13.4371], [11.5354, -2.5392, 14.1416], [9.7311, -4.328, 14.9267], [7.6924, -6.8928, 9.9127], [13.4656, 0.0029, 10.7944], [5.7697, -5.9978, 11.6087], [7.6853, -7.7012, 12.484], [7.7016, -5.1662, 13.4521], [13.4699, 1.7078, 14.1857], [11.5227, 0.0294, 14.9179], [4.5641, 3.4428, 15.5755]]}}}}, "for reference, copper's adatom on (111), calculated alike": {"migration barrier, eV": {"r²SCAN": 0.05, "PBEsol": 0.05, "RPBE": 0.05}, "activation energy, with its formation, eV": {"r²SCAN": 0.94, "PBEsol": 0.99, "RPBE": 0.75}}, "run_times": ["r²SCAN relaxation of the crystal, and its stresses in each functional, in the DFT code (1 atoms): 17 s on 16 vCPUs (AMD EPYC).", "r²SCAN relaxation of the clean face in the DFT code, 2 runs (11 to 15 atoms): 43 to 121 s each on 16 vCPUs (Intel Xeon).", "r²SCAN relaxation, 5 runs (88 to 180 atoms): 12 to 25 s each on one H100.", "r²SCAN single point, with a search for lower electronic states, in the DFT code, in which at least one calculation stopped for want of memory (88 atoms): 1,833 s on 16 vCPUs (AMD EPYC).", "r²SCAN single point, with a search for lower electronic states, in the DFT code, 9 runs (88 to 180 atoms): 52 to 250 s each on one H100.", "PBEsol single point, with a search for lower electronic states, in the DFT code, 14 runs (88 to 181 atoms): 15 to 36 s each on one H100.", "RPBE single point, with a search for lower electronic states, in the DFT code, 14 runs (88 to 181 atoms): 15 to 33 s each on one H100.", "r²SCAN vibrations in the DFT code (88 atoms): 109 s on one H100.", "search for forms and paths on a learned potential, 2 runs (89 to 181 atoms): 3,325 to 3,624 s each on 16 vCPUs (AMD EPYC, Intel Xeon).", "r²SCAN single points on proposed structures in the DFT code, 4 runs (89 atoms): 13 to 33 s each on one H100.", "r²SCAN climbing-image elastic band in the DFT code, 5 runs (89 atoms): 58 to 87 s each on one H100.", "r²SCAN vibrations, for some of the atoms, in the DFT code, 14 runs (89 atoms): 207 to 419 s each on one H100.", "r²SCAN vibrations, for some of the atoms, in the DFT code (89 atoms): 12,361 s on 16 vCPUs (AMD EPYC).", "search for forms and paths on a learned potential (89 atoms): 1,914 s on 32 vCPUs (AMD EPYC)."]}